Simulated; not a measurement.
{"formula": "MgSi2B12", "space_group": "Pnma", "property": "surface energy and band edges", "of": {"face": "(1 0 1)", "terminations": ["B, with SiB3 at 0.34 Å beneath it as cut", "B, with SiB3 at 0.34 Å, Mg at 0.63 Å, 2 B at 0.85 Å, 2 B at 0.96 Å, B at 1.07 Å, SiB3 at 1.41 Å, Mg at 1.58 Å, 3 B at 2.04 Å, Si at 2.14 Å, B at 2.35 Å, 2 B at 2.43 Å, 2 B at 2.54 Å, 3 B at 3.07 Å and Si at 3.27 Å beneath it as cut"]}, "method": {"name": "r²SCAN on a slab, with HSE06 for the band edges that are marked so", "program": "dft", "known_error": "In our tests on ten faces, ionisation energies were on average 0.4 eV off in HSE06 and 0.8 in r²SCAN, and up to 1.1 and 1.7 too low (MgO), and seven faces' affinities 0.3 and 0.4 eV off on average, and up to 0.9 and 1.2; the surface energy is untested."}, "notes": ["The band edges given are the crystal's own.", "Broken Si–B and B–B bonds may be left dangling, and a face that rebonds can have a far lower energy and other band edges.", "The surface stress is rough: in our test on one face of a metal, it went from 0.8 to 1.9 N/m with the mesh and the thickness.", "The cut isn't flat, but goes round some atoms.", "The cut breaks 14.2 Mg–B (2.40 to 2.58 Å), 9.5 Si–B (2.06 to 2.16 Å), 4.7 B–B (1.79 Å) and 4.7 Mg–Si (2.44 Å) bonds per nm², for the two new faces together.", "The slab's two sides differ, so its energy and stress are their means, and any pair of numbers is in the order of the terminations.", "The slab is bare and stoichiometric. A learned potential (PET-OMat) chose its cut and starting positions, from which r²SCAN relaxed it, with its middle held. A reconstruction may have been missed.", "The remaining notes are on the crystal's structure and ground state.", "The gap in r²SCAN is typically 20 to 30% too narrow, by our tests."], "caution": "Some of these results are doubtful; see the notes after them.", "structure": {"cell": {"a": 11.003, "b": 6.113, "c": 8.377}, "sites": [["Mg", "4c", 0.0709, 0.25, 0.1589], ["Si", "4c", 0.0817, 0.25, 0.8679], ["Si", "4c", 0.4155, 0.25, 0.1012], ["B", "4c", 0.1007, 0.25, 0.4454], ["B", "4c", 0.1534, 0.25, 0.6487], ["B", "4c", 0.3526, 0.25, 0.3454], ["B", "4c", 0.403, 0.25, 0.5569], ["B", "8d", 0.1693, 0.5148, 0.9668], ["B", "8d", 0.1728, 0.017, 0.5301], ["B", "8d", 0.2082, 0.5919, 0.1662], ["B", "8d", 0.213, 0.091, 0.3335]], "relaxed_in": "r²SCAN", "starting_structure": "a measured one from the Crystallography Open Database", "slab": {"atoms": 180, "thickness_A": 20.0, "surface_cell": {"a": 6.11, "b": 13.83, "gamma": 90.0}}}, "values": {"mean_surface_energy_J_per_m2": 2.88, "ionisation_energy_eV": [5.07, 5.05], "electron_affinity_eV": [2.95, 2.94], "ionisation_energy_hse06_eV": [5.37, 5.32], "electron_affinity_hse06_eV": [2.73, 2.69], "work_function_eV": [4.25, 4.23], "mean_tensile_surface_stress_averaged_over_directions_N_per_m": 0.4, "outer_atoms_move_out_from_slab_middle_A": [{"B": -0.22}, {"B": -0.27}]}, "ground_state": {"method": "r²SCAN", "program": "dft", "energy_above_hull_meV_per_atom": 0, "magnetic_order": "none"}, "notes_on_the_results": {"notes": ["Relaxing moves Mg atoms by up to 3.2 Å, so the values are of a face that has rearranged, and may no longer end as it was cut.", "The slab has no gap, because its faces have states of their own or charge passes between them. Moments or a larger reconstruction could open a gap and lower the energy.", "HSE06 was run on a mesh that is coarse for a slab with no gap, so its band edges are less sure.", "Another cut of this face, which the learned potential puts about as low or lower, wasn't calculated to the end or failed a check."]}, "run_times": {"this_property": ["The learned potential PET-OMat, first guess at the structure, which DFT may not use (60 atoms): 14 s on 4 vCPUs (AMD EPYC).", "The learned potential PET-OMat, screening and relaxations of candidate slabs, 4 runs: from 3.5 min (at most 128 atoms, 1 face) to 19 min (at most 200 atoms, 7 faces) on 16 vCPUs (AMD EPYC), summing to 32 min.", "r²SCAN relaxation in a fixed cell, 7 runs (cell with vacuum): from 23 s (60 atoms, 6 k-points, 11 steps) to 5.2 min (180 atoms, 18 k-points, 6 steps) on 16 vCPUs (AMD EPYC), summing to 15 min.", "r²SCAN single point, 15 runs: from 8 s (60 atoms, 6 k-points, cell with vacuum) to 6.8 min (180 atoms, 36 k-points, cell with vacuum) on 16 vCPUs (AMD EPYC), summing to 23 min.", "r²SCAN single point with band energies, 2 runs (cell with vacuum): 63 s (120 atoms, 20 k-points, bands at 16 k-points) and 3.1 min (180 atoms, 15 k-points, bands at 14 k-points) on 16 vCPUs (AMD EPYC).", "r²SCAN single point with band energies, 2 runs (60 atoms, bands at 1 k-point): 20 s (16 k-points) and 20 s (18 k-points) on 4 vCPUs (AMD EPYC).", "HSE06 single point with band energies (60 atoms, 16 k-points, bands at 4 k-points): 39 s on 32 vCPUs (AMD EPYC).", "HSE06 single point, 2 runs (6 k-points, cell with vacuum): 4.5 min (60 atoms) and 37 min (120 atoms) on 16 vCPUs (AMD EPYC).", "HSE06 single point (120 atoms, 8 k-points, cell with vacuum): 42 min on 32 vCPUs (AMD EPYC).", "Together these used 54 vCPU-hours.", "These runs were for 4 cuts of its faces together."]}}